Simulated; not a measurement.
{"formula": "Tl2Ag2ZrS4", "space_group": "C2/m", "property": "band gap", "method": {"name": "HSE06, without phonons or spin–orbit coupling, but for the values that name the coupling", "program": "dft", "known_error": "In our tests on nine compounds of Cu with an early transition metal, HSE06 was usually too wide, by 0.3 eV on average, and in two such oxides of Ag it was within 0.25."}, "notes": ["The change that spin–orbit coupling makes to the gap is from HSE06 made self-consistent with it.", "Coordinates of k are in the reciprocal axes of the conventional cell."], "structure": {"cell": {"a": 14.958, "b": 3.902, "c": 7.695, "beta": 111.76}, "sites": [["Tl", "4i", 0.142, 0, 0.5672], ["Ag", "4i", 0.3228, 0, 0.0403], ["Zr", "2a", 0, 0, 0], ["S", "4i", 0.1869, 0, 0.1914], ["S", "4i", 0.4981, 0, 0.2277]], "relaxed_in": "r²SCAN", "starting_structure": "a calculated one from the Alexandria database"}, "values": {"band_gap_eV": 1.44, "gap_type": "indirect", "valence_top_at": "zone-boundary point k = (1, 0, 0)", "conduction_bottom_at": "Γ", "least_direct_gap_eV": 1.52, "least_direct_gap_at": "zone-boundary point k = (1, 0, 0)", "band_gap_with_spin_orbit_eV": 1.44, "least_direct_gap_with_spin_orbit_eV": 1.52}, "ground_state": {"method": "r²SCAN", "program": "dft", "energy_above_hull_meV_per_atom": 38, "band_gap_eV": 1.01, "band_gap_with_spin_orbit_eV": 1.01, "magnetic_order": "none"}, "run_times": {"this_property": ["HSE06 single point with band energies (9 atoms, 80 k-points, bands at 5 k-points): 38 s on 16 vCPUs (Intel Xeon).", "HSE06 single point (9 atoms, 30 k-points): 11 s on 16 vCPUs (Intel Xeon).", "HSE06+SOC single point (9 atoms, 30 k-points): 70 s on 16 vCPUs (Intel Xeon).", "Together these used 32 vCPU-minutes."]}}